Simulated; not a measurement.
{"formula": "Ca4Ti4O11", "space_group": "P1", "property": "surface energy and work function", "of": {"face": "(0 0 1)", "terminations": ["O, with 2 Ti at 0.33 Å beneath it as cut", "2 O, with 2 Ca at 0.11 Å beneath it as cut"]}, "method": {"name": "r²SCAN on a slab", "program": "dft", "known_error": "In our r²SCAN tests on four faces of Fe and Ni, work functions were 0.25 to 1.0 eV too low, and Fe's mean surface energy matched measurement; other magnets' are untested."}, "notes": ["The slab was started in the crystal's magnetic order, and no other was tried at the face.", "The surface stress is rough: in our test on one face of a metal, it went from 0.8 to 1.9 N/m with the mesh and the thickness.", "The cut breaks 13.6 Ca–O (2.42 to 2.69 Å) and 6.8 Ti–O (1.93 to 1.94 Å) bonds per nm², for the two new faces together.", "The slab's two sides differ, so its energy and stress are their means, and any pair of numbers is in the order of the terminations.", "The slab's atoms weren't shaken in DFT, so any distortion that orders the orbitals at the face may have been missed. In our tests with a U on six faces whose ions have a choice of orbitals, shaking lowered two surface energies, by 12 and 23%.", "The slab is bare and stoichiometric. A learned potential (PET-OMat) chose its cut and starting positions, from which r²SCAN relaxed it, with its middle held. A reconstruction may have been missed, and no other thickness was tried.", "The remaining notes are on the crystal's structure and ground state.", "Without a U, r²SCAN can turn an insulating oxide or halide with moments into a metal.", "r²SCAN can give a metal moments that are too large, or that the real one lacks, and can choose the wrong order."], "caution": "Some of these results are doubtful; see the notes after them.", "structure": {"cell": {"a": 5.387, "b": 5.472, "c": 7.652, "alpha": 89.98, "beta": 89.75, "gamma": 90.18}, "sites": [["Ca", "1a", 0, 0, 0], ["Ca", "1a", 0.0021, 0.0762, 0.4858], ["Ca", "1a", 0.5005, 0.5905, 0.484], ["Ca", "1a", 0.5144, 0.4963, 0.0123], ["Ti", "1a", 0.008, 0.539, 0.2442], ["Ti", "1a", 0.5025, 0.0435, 0.2461], ["Ti", "1a", 0.5128, 0.0232, 0.7502], ["Ti", "1a", 0.9872, 0.5487, 0.7471], ["O", "1a", 0.0828, 0.5545, 0.9921], ["O", "1a", 0.2075, 0.8318, 0.7051], ["O", "1a", 0.2145, 0.8316, 0.2813], ["O", "1a", 0.3001, 0.3348, 0.2855], ["O", "1a", 0.4246, 0.0689, 0.9927], ["O", "1a", 0.5699, 0.0299, 0.4992], ["O", "1a", 0.6983, 0.7375, 0.7893], ["O", "1a", 0.7149, 0.7524, 0.2127], ["O", "1a", 0.7966, 0.2444, 0.7829], ["O", "1a", 0.7976, 0.2504, 0.2073], ["O", "1a", 0.9389, 0.5162, 0.4986]], "relaxed_in": "r²SCAN", "starting_structure": "a calculated one from the Open Quantum Materials Database", "slab": {"atoms": 38, "thickness_A": 15.3, "surface_cell": {"a": 5.39, "b": 5.47, "gamma": 90.2}}}, "values": {"mean_surface_energy_J_per_m2": 1.1, "work_function_eV": [3.1, 1.34], "mean_tensile_surface_stress_averaged_over_directions_N_per_m": 0.7, "outer_atoms_move_out_from_slab_middle_A": [{"O": 0.02}, {"O": -0.03}]}, "ground_state": {"method": "r²SCAN", "program": "dft", "energy_above_hull_meV_per_atom": 56, "magnetic_order": "ferromagnetic"}, "notes_on_the_results": {"notes": ["In r²SCAN+U (U = 1.4 eV on Ti) the crystal has a gap of 0.21 eV. Here it's relaxed and cut without the U, which our slabs keep only for closed shells, or for magnets with a clear gap. The slab's d or f electrons may still have settled in other orbitals than the crystal's, which isn't checked directly."]}, "run_times": {"this_property": ["The learned potential PET-OMat, first guess at the structure, which DFT may not use (19 atoms): 11 s on 4 vCPUs (AMD EPYC).", "The learned potential PET-OMat, screening and relaxations of candidate slabs, 3 runs (at most 96 atoms): from 3.0 min (1 face) to 7.1 min (15 faces) on 16 vCPUs (AMD EPYC), summing to 14 min.", "r²SCAN relaxation in a fixed cell, 4 runs (38 atoms, spin-polarised, cell with vacuum): from 2.9 min (49 k-points, 6 steps) to 5.4 min (35 k-points, 10 steps) on 16 vCPUs (AMD EPYC), summing to 15 min.", "r²SCAN single point, 6 runs (spin-polarised): from 2.5 min (19 atoms, 990 k-points) to 5.2 min (38 atoms, 80 k-points, cell with vacuum) on 16 vCPUs (AMD EPYC), summing to 25 min.", "r²SCAN single point (19 atoms, 1,056 k-points, spin-polarised): 12 s on one H100 GPU.", "Together these used 14 vCPU-hours and 12 s of an H100.", "These runs were for 4 cuts of its faces together."]}}